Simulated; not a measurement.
{"formula": "RuSi2", "space_group": "Cmce", "property": "relaxed structure and formation energy", "method": {"name": "r²SCAN", "program": "dft", "known_error": "On alloys and other crystals with few anions or none in our tests, it missed measured formation enthalpies by 0.05 eV per atom and volumes by 1.5% on average."}, "notes": ["A learned potential took the relaxation's first steps, and DFT finished it. No distortion of lower symmetry was looked for, except any that an order of spins or orbitals brings, so the crystal may be unstable against one.", "The hull is built from a list of measured and predicted phases of these elements, in the same method. Most of those were relaxed by a learned potential and then loosely by DFT, which in a few left the potential's cell as it was.", "In our tests the cohesive energies of 22 transition metals missed by 0.4 eV per atom on average, and a compound carries its elements' errors in proportion.", "A label such as Ru1 counts that element's sites, in the structure's order.", "The formation energy is relative to hcp Ru and diamond Si.", "The relaxed crystal is itself among the listed phases, one from the Materials Project.", "In an intermetallic compound, boride, carbide or silicide of a transition metal, the gap in r²SCAN can be too wide as well as too narrow."], "structure": {"cell": {"a": 10.137, "b": 8.071, "c": 8.172}, "sites": [["Ru", "8d", 0.2148, 0, 0], ["Ru", "8f", 0, 0.1887, 0.1829], ["Si", "16g", 0.1269, 0.0508, 0.7248], ["Si", "16g", 0.1277, 0.2227, 0.4441]], "relaxed_in": "r²SCAN", "before_relaxation": {"source": "a calculated one from the Materials Project", "space_group": "Cmce", "cell": {"a": 10.142, "b": 8.073, "c": 8.177}, "sites": [["Ru", "8d", 0.215, 0, 0], ["Ru", "8f", 0, 0.1887, 0.1827], ["Si", "16g", 0.1269, 0.0508, 0.7248], ["Si", "16g", 0.1276, 0.2228, 0.4439]]}}, "values": {"formation_energy_eV_per_atom": -0.566, "energy_above_hull_meV_per_atom": 0, "cohesive_energy_eV_per_atom": 5.78, "band_gap_eV": 0.78, "gap_is_direct": true, "least_direct_gap_eV": 0.78, "density_g_per_cm3": 6.25, "volume_Å3_per_atom": 13.93, "magnetic_order": "none", "dimensions_of_bonding": 3, "is_polar": false, "nearest_neighbours_Å": {"Ru–Si": 2.44}, "neighbours": {"Ru1": "8 Si (6 at 2.45 and 2 at 2.47 Å) and 2 Ru at 3.05 Å", "Ru2": "8 Si at 2.44 to 2.51 Å and 2 Ru at 3.05 Å", "Si1": "4 Ru at 2.44 to 2.49 Å and 5 Si at 2.53 to 2.68 Å", "Si2": "4 Ru (3 at 2.45 and 1 at 2.51 Å) and 5 Si at 2.56 to 2.68 Å"}, "lowest_mixture_of_other_formulas": [{"formula": "Ru2Si3", "space_group": "Pbcn", "share_of_atoms": 0.833, "formation_energy_eV_per_atom": -0.623, "structure_is_from": "the Materials Project"}, {"formula": "Si", "share_of_atoms": 0.167}], "energy_above_that_mixture_meV_per_atom": -47}, "measured": ["Measured on RuSi2 (phase not stated): formation enthalpy -16 kcal/mol (298 K)."], "notes_on_the_results": {"notes": ["Learned potentials relaxed some other structures of this formula and put them higher, and DFT didn't calculate them. The nearest are in space groups P4/mmm and Fm-3m, and are estimated to lie about 155 and 295 meV per atom higher.", "No moments survive from a start with parallel spins.", "The band gap is direct, at the zone-boundary point k = (1, 0, 0). Here k is in the reciprocal axes of the conventional cell."]}, "run_times": {"relaxation_and_ground_state": ["The learned potential PET-MAD, first guess at the structure, which DFT may not use (24 atoms): 13 s on 4 vCPUs (AMD EPYC).", "r²SCAN single point (24 atoms, 32 k-points, spin-polarised): 53 s on 4 vCPUs (Intel Xeon 6975P-C).", "r²SCAN single point (24 atoms, 128 k-points): 8 s on 16 vCPUs (AMD EPYC).", "r²SCAN relaxation (24 atoms, 60 k-points, 6 steps): 22 s on 16 vCPUs (AMD EPYC).", "r²SCAN single point with band energies (24 atoms, 60 k-points, bands at 102 k-points): 14 s on 16 vCPUs (AMD EPYC).", "r²SCAN single point with band energies (24 atoms, 60 k-points, bands at 17 k-points): 27 s on 4 vCPUs (Intel Xeon 6975P-C).", "Together these used 18 vCPU-minutes."]}}